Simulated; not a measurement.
{"formula": "Tl3Co(NO2)6", "space_group": "Fm-3", "property": "electric field gradients and quadrupole couplings", "method": {"name": "r²SCAN+U (U = 2.3 eV on Co)", "program": "dft", "known_error": "In our tests on 74 crystals, none a known magnet or with a U, 83 quadrupole couplings lay typically 10% from the measured ones, but small ones can be far off, and in four salts with nearly degenerate d orbitals Fe's Mössbauer splittings were mostly 1.6 to 3 times too large."}, "notes": ["The gradients are for atoms at rest. Vzz is the tensor's principal value of largest size. A coupling is the size of eQVzz/h, for the isotope's tabulated quadrupole moment Q (Stone, IAEA, INDC(NDS)-0833, 2021). A site's number counts its element's sites in the structure's order.", "Spin–orbit coupling is left out, which can move the gradients at and beside Tl. In our tests it moved some heavy elements' by next to nothing, and Bi's in Bi₂Se₃ by over half.", "The remaining notes are on the crystal's structure and ground state.", "In a compound of low-spin Fe, Co or Ni without moments, the gap in r²SCAN+U can be too wide as well as too narrow.", "With spin–orbit coupling a gap in r²SCAN+U is usually too narrow, so it needn't be nearer the real one than the gap without."], "structure": {"cell": {"a": 10.713}, "sites": [["Tl", "4a", 0, 0, 0], ["Tl", "8c", 0.25, 0.25, 0.25], ["Co", "4b", 0.5, 0.5, 0.5], ["N", "24e", 0.3184, 0, 0], ["O", "48h", 0, 0.0999, 0.2607]], "relaxed_in": "r²SCAN+U (U = 2.3 eV on Co)", "starting_structure": "a calculated one from the Materials Cloud three-dimensional crystals database, as copied in the data set Massive Atomic Diversity"}, "values": {"sites": {"Tl1": {"Vzz_1e21_V_per_m2": 0.0}, "Tl2": {"Vzz_1e21_V_per_m2": 0.0}, "Co": {"Vzz_1e21_V_per_m2": 0.0}, "N": {"Vzz_1e21_V_per_m2": -7.91, "asymmetry": 0.26, "Vzz_axis": "along ⟨100⟩", "isotope": "14N", "quadrupole_coupling_size_MHz": 3.91, "highest_NQR_line_MHz": 3.18}, "O": {"Vzz_1e21_V_per_m2": -20.6, "asymmetry": 0.6, "isotope": "17O", "quadrupole_coupling_size_MHz": 12.8, "highest_NQR_line_MHz": 3.6}}}, "ground_state": {"method": "r²SCAN+U", "program": "dft", "energy_above_hull_meV_per_atom": 97, "magnetic_order": "none"}, "notes_on_the_results": {"notes": ["By Löwdin's projections, N's p orbital along the axis of Vzz holds 1.33 electrons, and the two across it 0.99 each on average. These counts move charge from anions to cations, so they compare only between sites with like neighbours, and to about 0.03 electron. They can explain a change of tens of percent in a gradient, but no smaller one."]}, "run_times": {"this_property": ["r²SCAN+U single point with electric field gradients (22 atoms, 5×5×5 k-mesh): 9 s on 4 vCPUs (Intel Xeon).", "r²SCAN+U single point (22 atoms, 5×5×5 k-mesh): 10 s on 4 vCPUs (Intel Xeon).", "Together these used 76 vCPU-seconds."]}}